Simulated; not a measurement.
{"material": "amorphous Sn₇₂In₁₉Zn₉ oxide", "family": "amorphous oxide semiconductors", "design": {"base": "Sn", "second": "Zn", "second_percent": 9, "third": "In", "third_percent": 19, "fourth": null, "fourth_percent": 0}, "nominal_atomic_percent": {"In": 6.75, "O": 64.48, "Sn": 25.58, "Zn": 3.2}, "method": "One cell of this glass, which learned potentials quenched from the melt and DFT then relaxed. One cell's values scatter about the glass's. Springs kept the hot anions from pairing. So fast a quench leaves more disorder than a real glass has, and the composition may really crystallise or unmix. VASP then calculated the cells in r²SCAN+rVV10 at one k-point, without spin. A cell counts as relaxed if no force is over 0.15 eV/Å. A learned potential proposes how the ions follow a strain or a field, and directions in which it slides are pinned. That can leave one cell's modulus a fifth too high. The moduli are Voigt's averages, an upper bound. Neighbours are counted within 1.32 times the cation's usual distance to its three nearest anions, and their means are over the cations. The mean bond length averages each kind of bond's median. The formation energy is from the elements' crystals and molecules, whose runs had their own cutoff and k-meshes, with no correction. The electrons' responses are plain r²SCAN's. ε∞ is from our DFT code, by perturbation theory on a 3×3×3 mesh, with the cells as VASP had relaxed them. The ions' part of κ is VASP's, with Born charges from a finite field at one k-point. The spectrum is VASP's, of independent electrons on a 3×3×3 mesh, with the empty bands raised by HSE06's shift. Tauc's line is fitted where α is 30,000 to 200,000 per cm, and no gap is given where it ends well below the cells' lowest transitions. The index is at 633 nm, from our DFT code's ε∞, with that spectrum's dispersion.", "check_against_measurements": {"summary": "Against measurements on dense films and bulk glasses of oxides and oxynitrides, this method's mean error, and its root-mean-square error in a change, were: density 1% low and 5% (45 cases); Young's modulus 18% low and 21% (29 cases); index 1% high and 3% (34 cases); dielectric constant κ 3% low and 37% (76 cases); Tauc gap 13% low and 23% (31 cases, and 1 with no value). Over amorphous materials of all sorts, they were 1% high and 2% for 50 bond lengths, and 1% high and 13% for 53 coordination numbers. No formation energy or thermal conductivity was compared. Those cases had ε∞ from VASP's finite field at one k-point, so the index and κ with our DFT code's ε∞ haven't been compared with measurements.", "properties": {"density": {"bar": "met", "least_change_taken_as_resolved": "12%"}, "Young's modulus": {"bar": "missed, with an error in a change of 21% (23% among films), against a bar of 11% and 64% for predicting no change", "least_change_taken_as_resolved": "26%"}, "refractive index": {"bar": "missed, with an error in a change of 4.1% among films, against a bar of 3.5% and 19% for predicting no change", "least_change_taken_as_resolved": "7%"}, "dielectric constant κ": {"bar": "missed, with an error in a change of 37% (45% among films), against a bar of 15% and 90% for predicting no change", "least_change_taken_as_resolved": "57%"}, "mean bond length": {"bar": "missed, with an error in a change of 2.7% among films, against a bar of 2% and 22% for predicting no change", "least_change_taken_as_resolved": "4%"}, "mean coordination number": {"bar": "missed, with an error in a change of 13% (15% among films), against a bar of 10% and 69% for predicting no change", "least_change_taken_as_resolved": "17%"}}}, "atoms_in_the_cell": {"In": 6, "O": 63, "Sn": 25, "Zn": 4}, "density_g_per_cm3": 6.682, "youngs_modulus_gpa": 128.907, "mean_coordination": 5.771, "mean_bond_length_angstrom": 2.077, "formation_energy_ev_per_atom": -1.749, "static_dielectric_constant": 16.145, "refractive_index": 2.155, "bulk_modulus_gpa": 119.257, "shear_modulus_gpa": 48.834, "electronic_dielectric_constant": 4.401, "hse06_gap_between_levels_at_gamma_ev": 2.385, "failures": [], "structure_from_the_learned_potential": {"cubic_cell_side_angstrom": 10.717, "positions_angstrom": {"In": [[4.627, 6.048, 2.224], [7.416, 7.207, 2.967], [3.569, 6.029, 7.049], [0.734, 4.767, 9.519], [8.91, 5.557, 5.64], [1.882, 10.716, 4.705]], "O": [[0.03, 8.678, 2.62], [10.563, 6.895, 8.359], [4.643, 7.771, 0.895], [7.29, 6.201, 6.826], [0.068, 5.903, 2.887], [0.252, 9.725, 8.262], [9.112, 10.485, 4.824], [4.446, 2.498, 10.003], [3.515, 10.1, 5.864], [7.489, 2.034, 9.552], [2.56, 6.504, 2.647], [7.764, 5.158, 3.959], [8.358, 3.85, 1.385], [3.006, 9.385, 3.398], [1.675, 5.013, 7.574], [6.231, 2.023, 1.804], [3.308, 0.798, 1.053], [1.654, 2.649, 8.655], [0.738, 0.683, 3.107], [5.276, 0.797, 7.674], [6.194, 10.325, 0.13], [1.819, 4.185, 4.86], [0.554, 9.341, 5.699], [4.96, 7.964, 6.44], [6.353, 9.905, 5.376], [0.331, 1.425, 5.689], [7.81, 7.292, 9.843], [4.227, 4.55, 0.759], [4.496, 3.918, 7.79], [6.402, 9.176, 8.244], [2.744, 0.302, 8.405], [10.436, 8.32, 0.105], [10.057, 3.318, 3.599], [10.079, 1.501, 8.142], [9.784, 3.851, 6.628], [0.928, 3.373, 0.705], [9.431, 4.257, 9.358], [8.898, 0.797, 2.007], [8.23, 7.708, 4.792], [4.286, 9.181, 9.647], [2.626, 7.996, 8.043], [7.708, 1.953, 4.172], [2.18, 8.709, 0.685], [5.05, 1.828, 4.742], [2.963, 2.671, 2.862], [7.106, 3.103, 6.677], [10.055, 5.774, 0.545], [5.429, 7.38, 3.675], [10.657, 6.666, 5.457], [2.837, 2.312, 6.223], [6.788, 6.032, 1.387], [8.028, 9.047, 1.985], [5.353, 10.089, 2.764], [5.189, 4.087, 3.075], [4.495, 5.024, 5.449], [7.942, 0.675, 7.168], [8.879, 8.784, 7.177], [1.862, 6.183, 10.603], [6.888, 4.623, 9.316], [2.45, 7.166, 5.63], [0.499, 0.484, 0.348], [8.742, 10.077, 9.945], [4.408, 6.282, 9.023]], "Sn": [[6.979, 0.106, 1.895], [1.027, 3.269, 6.583], [4.208, 9.577, 7.703], [7.137, 3.531, 2.989], [3.78, 9.635, 1.504], [9.831, 10.64, 6.734], [9.73, 1.411, 3.88], [4.325, 2.558, 1.385], [7.051, 0.215, 9.08], [9.389, 8.328, 9.123], [0.927, 7.782, 6.944], [1.51, 6.047, 4.284], [4.67, 9.032, 4.532], [0.851, 7.202, 1.405], [8.532, 2.953, 8.142], [9.853, 9.896, 1.176], [8.129, 5.415, 10.628], [0.92, 0.737, 9.18], [3.677, 2.076, 8.113], [10.299, 4.197, 1.867], [6.544, 1.246, 5.83], [7.054, 8.208, 6.48], [3.777, 3.334, 4.601], [5.001, 4.45, 9.654], [3.17, 7.568, 10.008]], "Zn": [[9.854, 8.678, 4.328], [6.093, 4.702, 6.504], [6.165, 8.314, 10.291], [1.527, 1.674, 1.625]]}}, "structure_relaxed_by_dft": {"cubic_cell_side_angstrom": 10.698, "positions_angstrom": {"In": [[4.616, 6.034, 2.217], [7.408, 7.189, 2.963], [3.59, 6.047, 7.018], [0.726, 4.804, 9.461], [8.897, 5.541, 5.625], [1.887, 0.015, 4.705]], "O": [[0.028, 8.659, 2.618], [10.559, 6.866, 8.355], [4.639, 7.755, 0.892], [7.283, 6.178, 6.825], [0.064, 5.891, 2.886], [0.247, 9.705, 8.262], [9.085, 10.467, 4.824], [4.429, 2.484, 9.971], [3.514, 10.09, 5.855], [7.452, 2.038, 9.542], [2.557, 6.494, 2.634], [7.756, 5.145, 3.944], [8.346, 3.83, 1.379], [2.989, 9.371, 3.387], [1.696, 5.03, 7.531], [6.208, 2.019, 1.792], [3.289, 0.794, 1.031], [1.646, 2.662, 8.625], [0.731, 0.672, 3.111], [5.265, 0.791, 7.658], [6.165, 10.31, 0.141], [1.819, 4.185, 4.836], [0.561, 9.334, 5.699], [4.943, 7.932, 6.435], [6.336, 9.873, 5.369], [0.318, 1.435, 5.689], [7.804, 7.271, 9.837], [4.217, 4.536, 0.749], [4.483, 3.914, 7.763], [6.388, 9.145, 8.234], [2.722, 0.303, 8.381], [10.423, 8.305, 0.102], [10.048, 3.314, 3.597], [10.045, 1.495, 8.148], [9.775, 3.86, 6.631], [0.94, 3.366, 0.7], [9.42, 4.248, 9.354], [8.88, 0.796, 2.008], [8.217, 7.69, 4.788], [4.268, 9.186, 9.639], [2.617, 7.992, 8.031], [7.695, 1.947, 4.164], [2.171, 8.694, 0.682], [5.054, 1.836, 4.734], [2.957, 2.646, 2.861], [7.1, 3.082, 6.669], [10.029, 5.778, 0.552], [5.422, 7.366, 3.666], [10.642, 6.655, 5.455], [2.835, 2.3, 6.191], [6.768, 6.007, 1.383], [8.005, 9.021, 1.972], [5.336, 10.079, 2.773], [5.176, 4.086, 3.072], [4.494, 5.023, 5.424], [7.928, 0.65, 7.164], [8.871, 8.751, 7.164], [1.862, 6.168, 10.581], [6.882, 4.608, 9.292], [2.458, 7.179, 5.598], [0.488, 0.479, 0.353], [8.713, 10.056, 9.934], [4.404, 6.272, 9.012]], "Sn": [[6.961, 0.106, 1.9], [1.033, 3.277, 6.561], [4.193, 9.564, 7.693], [7.117, 3.521, 2.978], [3.771, 9.622, 1.494], [9.814, 10.616, 6.73], [9.712, 1.409, 3.882], [4.303, 2.546, 1.366], [7.027, 0.214, 9.071], [9.376, 8.308, 9.109], [0.928, 7.762, 6.928], [1.51, 6.046, 4.272], [4.651, 9.005, 4.524], [0.851, 7.19, 1.4], [8.516, 2.951, 8.141], [9.825, 9.872, 1.177], [8.112, 5.4, 10.617], [0.913, 0.745, 9.171], [3.668, 2.071, 8.086], [10.287, 4.187, 1.857], [6.542, 1.226, 5.816], [7.042, 8.181, 6.471], [3.775, 3.333, 4.584], [4.996, 4.436, 9.625], [3.166, 7.557, 9.989]], "Zn": [[9.845, 8.658, 4.328], [6.087, 4.683, 6.481], [6.164, 8.286, 10.282], [1.513, 1.669, 1.63]]}}, "run_times": ["r²SCAN response to a field in our DFT code, 4 runs (96 to 101 atoms): 27 to 35 s each on one H100."]}